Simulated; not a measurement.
{"formula": "YSc", "space_group": "Pmma", "property": "magnetic ground state among collinear orders", "method": {"name": "r²SCAN", "program": "dft", "known_error": "On metals with no moment on V to Ni or in an f shell in our tests, it told rightly whether a magnet has a net moment or is an antiferromagnet in 4 of 7, gave moments to 7 of 18 that have no magnetic order, and made weak magnets' moments several times too large. Its competing phases and elements may have used any of our builds. Put on one zero, their energies agreed within 0.13 meV per atom in nine of ten, but about one magnetic run in fifty ended in another state."}, "notes": ["The moments are spins alone, and a site's is that within a sphere whose radius is about 0.4 of its atom's shortest bond.", "r²SCAN can give a metal moments that are too large, or that the real one lacks, and can choose the wrong order."], "caution": "Some of these results are doubtful; see the notes after them.", "structure": {"cell": {"a": 5.593, "b": 3.48, "c": 6.005}, "sites": [["Y", "2e", 0.25, 0, 0.1746], ["Sc", "2f", 0.25, 0.5, 0.6598]], "relaxed_in": "r²SCAN", "starting_structure": "a calculated one from the Alexandria database"}, "values": {"magnetic_order": "ferromagnetic", "kind_of_order_is_decided_in_this_method": true, "net_moment_μB_per_formula_unit": 1.38, "magnetisation_T": 0.28, "site_moments_μB": {"Y": 0.34, "Sc": 0.51}, "spin_polarisation_at_fermi_level_percent": -5, "list_of_orders": [{"order": "parallel spins", "energy_meV_per_magnetic_atom": 0}, {"order": "spins opposed in half of the Sc–Sc pairs at 3.39 Å, 1/4 of the Y–Y pairs at 3.49 Å and half at 4.80 Å", "energy_meV_per_magnetic_atom": 9.5}, {"order": "spins opposed in none of the Sc–Sc pairs at 3.39 Å, half of the Y–Y pairs at 3.49 Å and none at 4.80 Å (0.2 μB on Y)", "energy_meV_per_magnetic_atom": 13.0}, {"order": "spins opposed in all of the Sc–Sc pairs at 3.39 Å, half of the Y–Y pairs at 3.49 Å and all at 4.80 Å (0.1 μB on Y and 0.2 μB on Sc)", "energy_meV_per_magnetic_atom": 30}]}, "ground_state": {"method": "r²SCAN", "program": "dft", "energy_above_hull_meV_per_atom": 30}, "notes_on_the_results": {"notes": ["By their coarse meshes of k-points, the list's energies can be several meV off.", "The polarisation is averaged over about 0.1 eV, and is negative since it favours the minority spin.", "An estimate puts this formula's other structure higher. It rests on a stored DFT result in the DFT code's r²SCAN+rVV10, shifted by a fit to the scale of the DFT code's r²SCAN. Only the shift depends on a structure that a learned potential relaxed.", "This is the lowest state found from 23 collinear starts. The list's distances and energies, per Y or Sc atom, are from rougher runs with fewer k-points, on the structure relaxed from parallel spins. With the two compared states relaxed and with the full k-points, the best other state lies 8.9 meV per Y or Sc atom higher. The list leaves out further states, from +15.9 up."]}}